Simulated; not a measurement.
{"formula": "Ba2YAg5S6", "space_group": "C2/m", "property": "surface energy and band edges", "of": {"face": "(0 0 1)", "terminations": ["S, with Ag at 0.66 Å beneath it as cut", "Ag, with S at 0.17 Å beneath it as cut"]}, "method": {"name": "r²SCAN on a slab", "program": "dft"}, "notes": ["The cut breaks 6.9 Ag–S (2.58 to 2.70 Å), 6.9 Ba–S (3.20 Å) and 3.4 Ag–Ag (2.82 Å) bonds per nm², for the two new faces together.", "The Ag–Ag pairs were taken for bonds by their distances alone. Here those atoms are at most weakly bonded to each other, so those pairs are better read as contacts.", "The slab's two sides differ, so its energy and stress are their means, and any pair of numbers is in the order of the terminations.", "The slab is bare and stoichiometric. A learned potential (PET-OMat) chose its cut.", "The remaining notes are on the crystal's structure and ground state.", "r²SCAN puts Cu's and Ag's filled d levels too high, so such a compound's gap is typically 0.6 to 1.1 eV too narrow, and can close."], "caution": "Some of these results are doubtful; see the notes after them.", "structure": {"cell": {"a": 13.948, "b": 4.183, "c": 11.218, "beta": 95.14}, "sites": [["Ag", "2a", 0, 0, 0], ["Ag", "4i", 0.0185, 0, 0.2522], ["Ag", "4i", 0.3557, 0, 0.0419], ["Ba", "4i", 0.2537, 0, 0.7036], ["Y", "2d", 0, 0.5, 0.5], ["S", "4i", 0.1253, 0, 0.4527], ["S", "4i", 0.1586, 0, 0.1007], ["S", "4i", 0.4126, 0, 0.2673]], "relaxed_in": "r²SCAN", "starting_structure": "a calculated one from the Materials Project", "slab": {"atoms": 56, "thickness_A": 22.3, "surface_cell": {"a": 7.28, "b": 8.37, "gamma": 73.3}}}, "values": {"mean_surface_energy_J_per_m2": null, "ionisation_energy_eV": null, "electron_affinity_eV": null}, "ground_state": {"method": "r²SCAN", "program": "dft", "energy_above_hull_meV_per_atom": 0, "magnetic_order": "none"}, "notes_on_the_results": {"notes": ["As cut, the slab has an electric field inside, from a polar cut or from charge that passes between its sides, and it wasn't relaxed. Another termination of this face needn't have one. Such a field tilts a slab's levels, and makes its energy depend on its thickness. So its figures are unreliable, and none is given as a value."], "on_the_method": {"known_error": "None applies, since it gives no value."}}, "run_times": {"this_property": ["The learned potential PET-OMat, first guess at the structure, which DFT may not use (14 atoms): 15 s on 4 vCPUs (AMD EPYC).", "The learned potential PET-OMat, screening and relaxations of candidate slabs, 4 runs (at most 128 atoms): from 59 s (1 face) to 9.1 min (16 faces) on 16 vCPUs (AMD EPYC), summing to 12 min.", "r²SCAN relaxation in a fixed cell, 6 runs (4 k-points, cell with vacuum): from 28 s (42 atoms, 6 steps) to 2.3 min (112 atoms, 6 steps) on 16 vCPUs (AMD EPYC), summing to 7.6 min.", "r²SCAN single point, 12 runs: from 10 s (28 atoms, 3×3×3 k-mesh) to 3.4 min (56 atoms, 56 k-points, cell with vacuum) on 16 vCPUs (AMD EPYC), summing to 12 min.", "r²SCAN single point, 4 runs: from 15 s (14 atoms, 48 k-points) to 46 s (42 atoms, 3 k-points, cell with vacuum) on 4 vCPUs (AMD EPYC), summing to 1.8 min.", "r²SCAN single point with band energies, 3 runs (cell with vacuum): from 2.0 min (84 atoms, 6 k-points, bands at 14 k-points) to 4.3 min (112 atoms, 4 k-points, bands at 14 k-points) on 16 vCPUs (AMD EPYC), summing to 8.7 min.", "r²SCAN single point with band energies, 2 runs (14 atoms, bands at 1 k-point): 10 s (36 k-points) and 11 s (24 k-points) on 4 vCPUs (AMD EPYC).", "HSE06 single point with band energies (14 atoms, 36 k-points, bands at 1 k-point): 81 s on 16 vCPUs (Intel Xeon).", "HSE06 single point, 2 runs (cell with vacuum): 18 min (70 atoms, 2 k-points) and 1.7 h (56 atoms, 4 k-points) on 32 vCPUs (AMD EPYC).", "HSE06 single point (42 atoms, 3 k-points, cell with vacuum): 22 min on 16 vCPUs (AMD EPYC).", "Together these used 82 vCPU-hours.", "These runs were for 4 cuts of its faces together."]}}